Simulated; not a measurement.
{"formula": "K2Mg(NH2)4", "space_group": "P2_1/c", "property": "band gap", "method": {"name": "HSE06, without phonons or spin–orbit coupling, but for the values that name the coupling", "program": "dft", "known_error": "In our tests on 150 semiconductors to which it gave 1 to 4 eV, HSE06 missed the measured gap by 0.3 eV on average, and was up to about 1 eV too narrow in ionic ones."}, "structure": {"cell": {"a": 7.34, "b": 6.941, "c": 13.411, "beta": 104.22}, "sites": [["K", "4e", 0.0867, 0.1328, 0.3935], ["K", "4e", 0.4116, 0.6531, 0.1035], ["Mg", "4e", 0.2052, 0.2048, 0.1528], ["N", "4e", 0.0666, 0.7264, 0.4418], ["N", "4e", 0.2704, 0.5385, 0.7422], ["N", "4e", 0.2323, 0.0553, 0.7464], ["N", "4e", 0.3865, 0.2437, 0.0555], ["H", "4e", 0.1029, 0.6082, 0.4877], ["H", "4e", 0.192, 0.657, 0.7476], ["H", "4e", 0.1637, 0.7248, 0.3988], ["H", "4e", 0.134, 0.0196, 0.7853], ["H", "4e", 0.402, 0.5945, 0.7541], ["H", "4e", 0.3841, 0.119, 0.0145], ["H", "4e", 0.3527, 0.005, 0.7943], ["H", "4e", 0.4774, 0.75, 0.4022]], "relaxed_in": "r²SCAN", "starting_structure": "a calculated one from the Materials Project"}, "values": {"band_gap_eV": 3.96, "gap_type": "direct", "valence_top_at": "Γ", "conduction_bottom_at": "Γ", "least_direct_gap_eV": 3.96, "band_gap_with_spin_orbit_eV": 3.96}, "ground_state": {"method": "r²SCAN", "program": "dft", "energy_above_hull_meV_per_atom": 0, "band_gap_eV": 3.07, "magnetic_order": "none"}, "notes_on_the_results": {"notes": ["Spin–orbit coupling doesn't change the gap in r²SCAN on this structure, and so is taken not to change HSE06's."]}, "run_times": {"this_property": ["HSE06 single point with band energies (60 atoms, 12 k-points, bands at 7 k-points): 42 s on 32 vCPUs (AMD EPYC).", "r²SCAN+SOC single point with band energies (60 atoms, 18 k-points, with a search for the band edges over many further k-points): 35 s on 16 vCPUs (AMD EPYC).", "Together these used 32 vCPU-minutes.", "Of these, the runs added for a study of the band edges with spin–orbit coupling (methods run: r²SCAN+SOC) used 9.3 vCPU-minutes.", "A calculation may also rest on runs that weren't added for it."]}}